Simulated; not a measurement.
{"formula": "Pt8Cu3B2", "space_group": "C2/m", "property": "Bader charges", "method": {"name": "r²SCAN, with Bader's analysis of the density", "program": "our DFT code", "known_error": "In our tests on over 100 crystals, our DFT code's and VASP's mean charges of an element differed by 0.01 e in the median, and by about 0.3 e at most, in perchlorates, where our DFT code's match a calculation with all the electrons."}, "notes": ["Sites are numbered by element in the order of the structure's list, and are given only where an element's atoms differ by 0.05 e or more.", "A Bader charge is not an oxidation state: in a salt it's usually smaller, and in an alloy it also counts how the atoms share the space.", "Our own script averages the atoms' charges, and gives any maximum of the density on a bond between two like atoms of a non-metal or metalloid to those atoms.", "Electrons between the atoms, as in an electride, count as an atom's unless the density has a maximum there.", "The values leave out spin–orbit coupling."], "values": {"mean_charges_e": {"Pt": -0.31, "Cu": 0.36, "B": 0.69}, "charges_of_unlike_sites_e": {"Pt1": -0.43, "Pt2": -0.27, "Pt3": -0.27, "Cu1": 0.31, "Cu2": 0.39}, "mean_basin_volumes_Å3": {"Pt": 17.8, "Cu": 10.1, "B": 5.4}}, "structure": {"cell": {"a": 12.104, "b": 7.956, "c": 3.874, "beta": 100.68}, "sites": [["Pt", "4i", 0.1596, 0, 0.5901], ["Pt", "4i", 0.3825, 0, 0.4446], ["Pt", "8j", 0.1447, 0.2484, 0.081], ["Cu", "2a", 0, 0, 0], ["Cu", "4h", 0, 0.2233, 0.5], ["B", "4i", 0.3119, 0, 0.9162]], "relaxed_in": "r²SCAN", "starting_structure": "a calculated one from the Alexandria database"}, "ground_state": {"method": "r²SCAN", "program": "our DFT code", "energy_above_hull_meV_per_atom": 85, "magnetic_order": "none"}, "run_times": {"this_property": ["Our DFT code, r²SCAN single point with Bader charges (13 atoms, 528 k-points): 44 s on 16 vCPUs (Intel Xeon)."]}}